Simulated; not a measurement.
{"formula": "Sr3TeS2", "space_group": "P-3m1", "property": "spin–orbit splittings at the band edges", "method": {"name": "r²SCAN with spin–orbit coupling", "program": "dft", "known_error": "In our tests on 11 semiconductors with no atom heavier than tellurium, r²SCAN's split-off energies were typically 5% under the measured ones (in Carrier and Wei, arXiv:cond-mat/0403409), while its gaps are usually too narrow, and its spin splittings have had only one test against measurement (Sakano et al., arXiv:1205.3005)."}, "notes": ["The bands, and so the gap, were made self-consistent with spin–orbit coupling, with no atom moved.", "The crystal has an inversion, which with time reversal keeps every level twofold, so no band's spins are split.", "The remaining notes are on the crystal's structure and ground state.", "The gap in r²SCAN+rVV10 is typically 20 to 30% too narrow, by our tests.", "With spin–orbit coupling a gap in r²SCAN+rVV10 is usually too narrow, so it needn't be nearer the real one than the gap without."], "structure": {"cell": {"a": 4.396, "c": 10.84}, "sites": [["Sr", "1a", 0, 0, 0], ["Sr", "2d", "1/3", "2/3", 0.3116], ["Te", "1b", 0, 0, 0.5], ["S", "2d", "1/3", "2/3", 0.8441]], "relaxed_in": "r²SCAN+rVV10", "starting_structure": "a calculated one from the Open Quantum Materials Database"}, "values": {"r²SCAN_gap_without_the_coupling_eV": 1.93, "r²SCAN_gap_with_the_coupling_eV": 1.69, "valence_top_at": "Γ", "conduction_bottom_at": "M", "valence_spin_splitting_meV": 0, "valence_spin_splitting_coefficient_α_eV_Å": 0, "conduction_spin_splitting_meV": 0, "conduction_spin_splitting_coefficient_α_eV_Å": 0}, "ground_state": {"method": "r²SCAN+rVV10", "program": "dft", "energy_above_hull_meV_per_atom": 37, "magnetic_order": "none"}, "notes_on_the_results": {"notes": ["Without the coupling, neither edge is a threefold level that lies clear of the other bands, so no split-off energy is given."]}, "run_times": {"this_property": ["r²SCAN single point, 2 runs (6 atoms): 6 s (81 k-points) and 8 s (243 k-points) on 4 vCPUs (AMD EPYC).", "r²SCAN single point with band energies, 2 runs (6 atoms, 81 k-points): 7 s (bands at 11 k-points) and 10 s (bands at 58 k-points) on 4 vCPUs (AMD EPYC).", "r²SCAN+SOC single point with band energies (6 atoms, 81 k-points, with a search for the band edges over many further k-points): 7 s on 16 vCPUs (AMD EPYC).", "Together these used 3.9 vCPU-minutes."]}}